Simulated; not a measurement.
{"material": "amorphous Ta₃₂Zr₃₁Hf₂₅Si₁₂ oxide", "family": "amorphous high-κ oxides", "design": {"base": "Ta", "second": "Hf", "second_percent": 25, "third": "Zr", "third_percent": 31, "fourth": "Si", "fourth_percent": 12, "nitrogen": 0}, "nominal_atomic_percent": {"Hf": 7.91, "O": 68.35, "Si": 3.8, "Ta": 10.13, "Zr": 9.81}, "method": "One cell of this glass, which learned potentials quenched from the melt and DFT then relaxed. One cell's values scatter about the glass's. Springs kept the hot anions from pairing. So fast a quench leaves more disorder than a real glass has, and the composition may really crystallise or unmix. VASP then calculated the cells in r²SCAN+rVV10 at one k-point, without spin. A learned potential proposes how the ions follow a strain or a field, and directions in which it slides are pinned. That can leave one cell's modulus a fifth too high. The moduli are Voigt's averages, an upper bound. Neighbours are counted within 1.32 times the cation's usual distance to its three nearest anions, and their means are over the cations. The mean bond length averages each kind of bond's median. The formation energy is from the elements' crystals and molecules, with no correction. The electrons' responses are plain r²SCAN's. The spectrum is of independent electrons on a finer mesh, with the empty bands raised by HSE06's shift. Tauc's line is fitted where α is 30,000 to 200,000 per cm, and no gap is given where it ends well below the cells' lowest transitions. The index is at 633 nm, from ε∞ in a finite field, with that spectrum's dispersion.", "check_against_measurements": {"summary": "Against measurements on dense films and bulk glasses of oxides and oxynitrides, this method's mean error, and its root-mean-square error in a change, were: density 1% low and 5% (45 cases); Young's modulus 18% low and 21% (29 cases); index 1% high and 3% (34 cases); dielectric constant κ 3% low and 37% (76 cases); Tauc gap 13% low and 23% (31 cases, and 1 with no value). Over amorphous materials of all sorts, they were 1% high and 2% for 50 bond lengths, and 1% high and 13% for 53 coordination numbers. No formation energy or thermal conductivity was compared.", "properties": {"density": {"bar": "met", "least_change_taken_as_resolved": "12%"}, "Young's modulus": {"bar": "missed, with an error in a change of 21% (23% among films), against a bar of 11% and 64% for predicting no change", "least_change_taken_as_resolved": "26%"}, "refractive index": {"bar": "missed, with an error in a change of 4.1% among films, against a bar of 3.5% and 19% for predicting no change", "least_change_taken_as_resolved": "7%"}, "dielectric constant κ": {"bar": "missed, with an error in a change of 37% (45% among films), against a bar of 15% and 90% for predicting no change", "least_change_taken_as_resolved": "57%"}, "Tauc gap": {"bar": "missed, with an error in a change of 23%, against a bar of 9% and 39% for predicting no change", "least_change_taken_as_resolved": "26%"}, "mean bond length": {"bar": "missed, with an error in a change of 2.7% among films, against a bar of 2% and 22% for predicting no change", "least_change_taken_as_resolved": "4%"}, "mean coordination number": {"bar": "missed, with an error in a change of 13% (15% among films), against a bar of 10% and 69% for predicting no change", "least_change_taken_as_resolved": "17%"}}}, "known_limit": "In the comparison with measurements, five of nine films with much La or Zr had a calculated κ of 1.6 to 1.8 times the measured one, though two of LaLuO₃ had a third too little. So a rise in κ that comes from adding either may not be real.", "atoms_in_the_cell": {"Hf": 8, "O": 67, "Si": 3, "Ta": 10, "Zr": 10}, "density_g_per_cm3": 6.944, "youngs_modulus_gpa": 112.975, "mean_coordination": 6.129, "mean_bond_length_angstrom": 2.045, "formation_energy_ev_per_atom": -3.37, "static_dielectric_constant": 16.609, "refractive_index": 2.063, "tauc_gap_ev": 4.773, "bulk_modulus_gpa": 111.152, "shear_modulus_gpa": 42.453, "electronic_dielectric_constant": 4.113, "hse06_gap_between_levels_at_gamma_ev": 4.324, "failures": [], "structure_from_the_learned_potential": {"cubic_cell_side_angstrom": 10.804, "positions_angstrom": {"Hf": [[3.758, 6.289, 5.179], [0.903, 4.233, 5.726], [0.84, 10.559, 7.983], [5.429, 3.537, 4.296], [6.507, 9.305, 5.442], [6.857, 2.617, 8.118], [3.701, 9.037, 7.134], [0.124, 4.961, 0.897]], "O": [[2.537, 7.749, 10.727], [1.647, 8.583, 7.818], [7.294, 4.551, 3.888], [5.852, 9.2, 3.357], [6.729, 1.859, 10.021], [9.95, 9.767, 6.974], [10.032, 5.141, 4.624], [4.382, 9.244, 9.344], [7.707, 0.742, 1.438], [10.509, 0.036, 4.192], [6.998, 2.96, 6.014], [9.193, 5.404, 0.011], [1.52, 2.808, 4.655], [5.659, 7.39, 5.323], [0.995, 3.317, 0.088], [2.404, 0.128, 4.004], [0.567, 0.991, 6.444], [9.806, 3.028, 6.044], [4.737, 2.931, 0.472], [9.956, 7.303, 8.06], [0.076, 1.505, 2.132], [7.899, 10.579, 5.151], [10.17, 7.899, 10.712], [8.314, 3.794, 8.779], [2.686, 5.024, 6.428], [4.836, 8.193, 1.16], [2.771, 0.049, 7.296], [5.229, 4.935, 6.027], [10.219, 7.687, 5.425], [4.836, 0.152, 0.922], [2.905, 8.319, 5.374], [2.037, 0.586, 1.149], [3.196, 4.372, 9.076], [5.453, 1.983, 3.027], [8.138, 5.423, 6.762], [6.563, 5.404, 0.277], [9.713, 3.974, 2.114], [7.076, 9.727, 9.798], [4.864, 2.276, 8.014], [1.257, 6.266, 2.026], [3.772, 7.279, 3.324], [0.161, 4.369, 7.808], [5.689, 4.634, 8.371], [8.159, 1.094, 7.844], [7.683, 8.711, 1.495], [10.38, 10.169, 1.195], [4.137, 4.817, 3.756], [2.225, 2.875, 7.312], [4.182, 7.023, 7.325], [8.731, 2.103, 3.972], [5.819, 9.3, 7.422], [1.564, 9.994, 9.963], [7.362, 3.213, 1.615], [10.166, 10.739, 9.469], [0.782, 5.651, 9.778], [1.186, 1.651, 9.159], [3.681, 5.452, 0.86], [6.607, 6.707, 2.564], [7.877, 8.064, 6.528], [9.465, 6.656, 2.391], [9.542, 1.879, 0.1], [0.086, 8.595, 3.004], [4.148, 2.636, 5.614], [4.634, 10.214, 5.473], [1.573, 6.024, 4.591], [2.473, 9.141, 2.142], [6.401, 7.325, 8.999]], "Si": [[5.966, 8.887, 9.026], [9.469, 8.233, 6.784], [6.198, 8.173, 2.105]], "Ta": [[4.11, 3.834, 7.276], [0.871, 10.607, 2.817], [0.463, 0.97, 0.052], [8.931, 2.138, 2.121], [5.904, 1.651, 1.228], [9.541, 8.471, 1.512], [8.394, 4.116, 5.4], [0.034, 6.79, 3.929], [1.47, 3.613, 8.993], [3.059, 6.955, 1.617]], "Zr": [[9.375, 5.353, 8.77], [6.215, 6.545, 7.132], [3.306, 9.818, 0.292], [0.982, 7.732, 9.46], [7.781, 5.238, 1.792], [4.988, 4.611, 10.371], [8.24, 0.521, 9.827], [3.763, 9.308, 3.855], [2.519, 1.383, 5.701], [9.4, 0.916, 5.718]]}}, "structure_relaxed_by_dft": {"cubic_cell_side_angstrom": 10.826, "positions_angstrom": {"Hf": [[3.746, 6.313, 5.198], [0.886, 4.256, 5.75], [0.849, 10.573, 8.007], [5.411, 3.57, 4.303], [6.534, 9.288, 5.459], [6.857, 2.587, 8.138], [3.708, 9.063, 7.158], [0.152, 4.947, 0.913]], "O": [[2.534, 7.795, 10.763], [1.676, 8.599, 7.869], [7.293, 4.533, 3.877], [5.872, 9.208, 3.382], [6.762, 1.806, 10.02], [9.986, 9.761, 7.015], [10.031, 5.156, 4.641], [4.381, 9.256, 9.361], [7.698, 0.759, 1.476], [10.547, 0.048, 4.219], [6.994, 2.949, 6.027], [9.257, 5.381, 0.013], [1.494, 2.843, 4.656], [5.681, 7.381, 5.332], [0.966, 3.28, 0.084], [2.407, 0.125, 4.022], [0.547, 0.998, 6.476], [9.826, 3.039, 6.059], [4.866, 3.093, 0.378], [9.988, 7.291, 8.081], [0.081, 1.5, 2.147], [7.949, 10.548, 5.159], [10.238, 7.881, 10.751], [8.304, 3.789, 8.8], [2.687, 5.037, 6.444], [4.85, 8.246, 1.172], [2.761, 0.045, 7.275], [5.222, 4.942, 6.032], [10.218, 7.702, 5.441], [4.828, 0.243, 0.856], [2.908, 8.345, 5.392], [2.049, 0.587, 1.186], [3.211, 4.34, 9.093], [5.43, 2.079, 2.963], [8.138, 5.412, 6.77], [6.642, 5.46, 0.273], [9.756, 3.97, 2.123], [7.108, 9.693, 9.799], [4.865, 2.25, 7.987], [1.244, 6.284, 2.068], [3.784, 7.321, 3.345], [0.156, 4.399, 7.828], [5.699, 4.618, 8.359], [8.186, 1.081, 7.863], [7.7, 8.736, 1.498], [10.418, 10.187, 1.189], [4.112, 4.851, 3.768], [2.192, 2.891, 7.3], [4.18, 7.032, 7.318], [8.749, 2.117, 3.991], [5.833, 9.252, 7.444], [1.594, 10.071, 9.988], [7.422, 3.228, 1.567], [10.208, 10.768, 9.477], [0.83, 5.622, 9.821], [1.205, 1.662, 9.17], [3.658, 5.526, 0.852], [6.632, 6.724, 2.576], [7.892, 8.062, 6.582], [9.481, 6.672, 2.392], [9.553, 1.84, 0.116], [0.068, 8.614, 3.008], [4.122, 2.647, 5.599], [4.67, 10.198, 5.509], [1.564, 6.05, 4.628], [2.474, 9.153, 2.15], [6.328, 7.277, 9.047]], "Si": [[5.963, 8.866, 9.059], [9.49, 8.233, 6.815], [6.218, 8.196, 2.114]], "Ta": [[4.105, 3.821, 7.276], [0.866, 10.62, 2.823], [0.493, 0.987, 0.054], [8.962, 2.132, 2.126], [5.932, 1.732, 1.175], [9.567, 8.49, 1.51], [8.393, 4.096, 5.404], [0.012, 6.794, 3.945], [1.471, 3.619, 9.01], [3.026, 7.011, 1.654]], "Zr": [[9.373, 5.339, 8.795], [6.223, 6.544, 7.139], [3.325, 9.868, 0.297], [1.004, 7.692, 9.48], [7.818, 5.251, 1.814], [5.017, 4.815, 10.353], [8.279, 0.475, 9.842], [3.778, 9.343, 3.883], [2.473, 1.404, 5.702], [9.414, 0.911, 5.736]]}}, "run_times": ["melt and quench on the learned potential PET-MAD-S 1.6 (with VASP's single points, to correct its pressure), 6 runs (98 to 101 atoms): 6,723 to 8,337 s each on 4 vCPUs (AMD EPYC).", "r²SCAN+rVV10 relaxation in VASP, 6 runs (98 to 101 atoms): 375 to 1,309 s each on 16 vCPUs (AMD EPYC, Intel Xeon).", "r²SCAN response to a field in VASP, 4 runs (98 to 101 atoms): 1,952 to 2,870 s each on 16 vCPUs (AMD EPYC).", "r²SCAN+rVV10 force constants in VASP, 4 runs (98 to 101 atoms): 676 to 858 s each on 16 vCPUs (AMD EPYC, Intel Xeon).", "r²SCAN+rVV10 elastic constants in VASP, 6 runs (98 to 101 atoms): 1,033 to 1,793 s each on 16 vCPUs (AMD EPYC, Intel Xeon).", "HSE06 levels in VASP, 4 runs (98 to 101 atoms): 238 to 367 s each on 16 vCPUs (AMD EPYC, Intel Xeon).", "r²SCAN optical spectrum in VASP, 4 runs (98 to 101 atoms): 762 to 871 s each on 16 vCPUs (AMD EPYC)."]}